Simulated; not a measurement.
{"formula": "TiRuPtGa", "space_group": "I-4m2", "property": "plasma frequency and Fermi velocity", "method": {"name": "r²SCAN", "program": "The DFT code and BoltzTraP2 26.3.1", "known_error": "In our tests on 28 metals, its plasma frequencies missed the measured ones by 13% in the median and were mostly too high, most of all in the magnets Fe and FeSn, at 1.7 and 2.6 times the measured."}, "notes": ["BoltzTraP2 interpolated the bands from 301 irreducible k-points. The sums over the Fermi surface are at 300 K, without spin–orbit coupling. The plasma frequency is Drude's, unscreened. All electrons are taken to have one mean free path λ, which isn't calculated. Correlations that make electrons heavier are left out."], "caution": "Some of these results are doubtful; see the notes after them.", "structure": {"cell": {"a": 4.096, "c": 6.867}, "sites": [["Ti", "2a", 0, 0, 0], ["Ru", "2c", 0, 0.5, 0.25], ["Pt", "2d", 0, 0.5, 0.75], ["Ga", "2b", 0, 0, 0.5]], "relaxed_in": "r²SCAN", "starting_structure": "a calculated one from the Alexandria database"}, "values": {"plasma_frequency_eV": 4.82, "rms_fermi_velocity_1e5_m_per_s": 7.08, "resistivity_times_mean_free_path_1e-16_ohm_m2": 15.1, "lowest_plasma_frequency_eV": 1.8, "highest_plasma_frequency_eV": 7.95, "resistivity_times_mean_free_path_along_best_axis_1e-16_ohm_m2": 5.6, "resistivity_times_mean_free_path_along_worst_axis_1e-16_ohm_m2": 98.9}, "ground_state": {"method": "r²SCAN", "program": "dft", "energy_above_hull_meV_per_atom": 0, "magnetic_order": "none"}, "notes_on_the_results": {"notes": ["The plasma frequency is 1.80 eV in the ab plane and 7.95 along c, with a root mean square of 4.82. On their own k-mesh, these sums have 0.26 states per eV and atom at the Fermi level.", "The resistivity times λ is 98.9 × 10⁻¹⁶ Ω m² in the ab plane and 5.60 along c, with a harmonic mean of 15.1.", "Its free electrons move almost only along one direction. Such a metal often opens a gap by a Peierls distortion, which needs a larger cell or less symmetry than the relaxation allows.", "The remaining notes are on the crystal's structure and ground state.", "The crystal's relaxation began in space group F-43m with 4 atoms in the primitive cell, and didn't keep that symmetry."]}, "run_times": {"this_property": ["r²SCAN single point with band energies, 3 runs (4 atoms, 800 k-points): from 7 s (bands at 126 k-points) to 23 s (bands at 301 k-points) on 4 vCPUs (AMD EPYC), summing to 42 s.", "BoltzTraP2, band interpolation and Boltzmann transport, 2 runs (4 atoms, 3 bands): 7 s (301 irreducible k-points) and 8 s (126 irreducible k-points) on 4 vCPUs (AMD EPYC).", "Together these used 3.8 vCPU-minutes."]}}